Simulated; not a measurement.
{"formula": "MgIn2N2", "space_group": "R-3m", "property": "electric field gradients and quadrupole couplings", "method": {"name": "r²SCAN", "program": "dft", "known_error": "In our tests on 74 crystals, 83 quadrupole couplings of various elements lay typically 10% from the measured ones, and within 25% four times in five, though small ones can be far off."}, "notes": ["The gradients are for atoms at rest. Vzz is the tensor's principal value of largest size. A coupling is the size of eQVzz/h, for the isotope's tabulated quadrupole moment Q (Stone, IAEA, INDC(NDS)-0833, 2021).", "Spin–orbit coupling is left out, which can move the gradients at and beside In. In our tests it moved some heavy elements' by next to nothing, and Bi's in Bi₂Se₃ by over half."], "structure": {"cell": {"a": 3.305, "c": 23.084}, "sites": [["Mg", "3a", 0, 0, 0], ["In", "6c", 0, 0, 0.4391], ["N", "6c", 0, 0, 0.2769]], "relaxed_in": "r²SCAN", "starting_structure": "a calculated one from the Alexandria database"}, "values": {"sites": {"Mg": {"Vzz_1e21_V_per_m2": 0.33, "asymmetry": 0.0, "isotope": "25Mg", "quadrupole_coupling_size_MHz": 1.6, "highest_NQR_line_MHz": 0.481}, "In": {"Vzz_1e21_V_per_m2": -11.1, "asymmetry": 0.0, "Vzz_axis": "along c", "isotope": "115In", "quadrupole_coupling_size_MHz": 207, "highest_NQR_line_MHz": 34.6}, "N": {"Vzz_1e21_V_per_m2": 0.156, "asymmetry": 0.0, "isotope": "14N", "quadrupole_coupling_size_MHz": 0.077, "highest_NQR_line_MHz": 0.058}}}, "ground_state": {"method": "r²SCAN", "program": "dft", "energy_above_hull_meV_per_atom": 12, "magnetic_order": "none"}, "notes_on_the_results": {"notes": ["By Löwdin's projections, In's p orbital along the axis of Vzz holds 0.72 electrons, and the two across it 0.46 each on average. These counts move charge from anions to cations, so they compare only between sites with like neighbours, and to about 0.03 electron. In our tests such counts followed large changes of a gradient, but not always those of about 10%.", "The remaining notes are on the crystal's structure and ground state.", "At its size, the gap in r²SCAN is typically 20 to 40% too narrow, by our tests, and can be under half the real one."]}, "run_times": {"this_property": ["r²SCAN single point with electric field gradients (5 atoms, 675 k-points): 5 s on 4 vCPUs (AMD EPYC).", "r²SCAN single point (5 atoms, 675 k-points): 4 s on 4 vCPUs (AMD EPYC).", "Together these used 36 vCPU-seconds."]}}